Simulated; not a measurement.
{"material": "amorphous Ni₆₀Fe₃₄Cu₆", "nominal_atomic_percent": {"Cu": 6.0, "Fe": 34.0, "Ni": 60.0}, "how_its_cells_were_made": "The learned potential PET-OMat-S 1.0 cooled 6 melts of about 100 atoms (starting temperature 1600 to 1900 K) at 41 to 130 K/ps, with its pressure corrected to DFT's, to 45% of their starting temperature, and then to 300 K in a few ps. VASP, in r²SCAN at one k-point, with collinear spin from a ferromagnetic start, then relaxed each glass's atoms and volume at 0 K. So fast a quench leaves more disorder than a real glass has, and the composition may really crystallise or unmix.", "cell": "Number 2 of 4. One cell's values scatter about the glass's.", "atoms_in_the_cell": {"Cu": 6, "Fe": 34, "Ni": 60}, "structure": {"method": "A learned potential's quench, relaxed in r²SCAN by VASP.", "cubic_cell_side_angstrom": 10.424, "positions_angstrom": {"Cu": [[5.82, 6.9, 6.6], [7.33, 3.77, 3.78], [2.47, 6.31, 9.55], [9.83, 7.88, 6.29], [3.26, 7.45, 1.38], [0.71, 7.88, 10.2]], "Fe": [[0.01, 2.05, 7.31], [9.34, 8.73, 8.53], [2.91, 0.82, 0.01], [1.58, 8.23, 7.57], [3.1, 9.78, 1.79], [5.9, 0.67, 7.3], [8.26, 0.78, 6.33], [0.45, 3.78, 4.79], [4.59, 1.86, 9.14], [2.03, 0.51, 6.34], [5.85, 3.32, 7.88], [2.16, 3.78, 2.78], [7.31, 8.95, 6.77], [8.16, 1.07, 3.49], [0.65, 1.77, 10.02], [4.29, 0.77, 4.81], [1.07, 1.49, 2.4], [0.34, 3.51, 1.14], [1.76, 5.64, 1.36], [1.72, 6.44, 3.71], [7.73, 8.78, 2.88], [7.73, 4.83, 8.93], [5.26, 5.62, 8.7], [6.94, 8.35, 0.59], [5.64, 8.12, 4.46], [8.36, 6.37, 7.28], [3.99, 9.14, 6.02], [7.15, 4.6, 6.24], [8.38, 4.7, 1.18], [4.63, 3.48, 4.33], [5.38, 9.84, 2.51], [2.42, 5.57, 7.27], [9.14, 9.42, 0.45], [9.57, 7.34, 1.63]], "Ni": [[5.57, 7.27, 2.24], [7.74, 7.33, 5.09], [1.51, 8.44, 5.18], [3.86, 5.66, 3.05], [4.16, 5.35, 0.57], [4.0, 2.27, 6.64], [4.82, 7.53, 10.08], [10.31, 10.11, 6.73], [6.09, 4.86, 2.16], [9.18, 0.79, 8.9], [5.03, 9.92, 10.35], [9.8, 4.39, 7.1], [4.38, 3.47, 1.97], [9.97, 9.91, 2.79], [5.16, 1.56, 0.96], [8.77, 6.95, 9.92], [0.74, 6.03, 5.8], [2.05, 10.33, 3.94], [1.82, 3.4, 6.72], [0.18, 6.39, 8.26], [3.45, 1.49, 2.66], [10.35, 5.45, 0.0], [4.59, 4.73, 6.45], [1.08, 10.21, 8.78], [7.16, 0.25, 1.17], [2.86, 8.87, 9.8], [1.06, 4.01, 8.96], [9.13, 3.12, 9.78], [5.85, 5.71, 4.44], [6.89, 7.43, 8.72], [10.18, 5.26, 2.78], [8.99, 5.31, 4.9], [6.38, 2.3, 5.62], [8.87, 9.53, 4.85], [5.34, 8.99, 8.12], [6.48, 10.29, 4.82], [3.58, 6.8, 5.43], [2.31, 2.23, 4.65], [2.69, 4.65, 4.96], [8.05, 2.68, 7.66], [8.81, 2.85, 5.41], [0.93, 10.12, 0.79], [3.48, 8.39, 3.64], [2.65, 3.17, 0.34], [2.29, 1.94, 8.41], [9.52, 2.92, 3.02], [1.25, 8.31, 2.44], [7.0, 1.77, 9.64], [7.35, 2.66, 1.51], [7.27, 9.88, 9.14], [9.34, 1.33, 1.14], [3.72, 7.44, 7.82], [6.62, 6.04, 0.28], [5.77, 3.73, 10.32], [0.01, 1.15, 4.72], [5.89, 1.75, 3.23], [3.56, 4.04, 8.74], [7.83, 6.31, 2.93], [9.88, 7.49, 3.92], [3.52, 10.39, 8.08]]}}, "density": {"method": "The volume that VASP's r²SCAN gave after the learned potential's quench.", "known_error": "Against 31 measured amorphous metals it was 3% high on average, and its root-mean-square error in a change was 9%.", "g_per_cm3": 8.51}}